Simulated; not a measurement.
{"formula": "Zr2MnFe3", "space_group": "R-3m", "property": "magnetocrystalline anisotropy and orbital moments", "method": {"name": "r²SCAN with spin–orbit coupling, in the projected form, by second variation, summed by tetrahedra, without the spins' canting", "program": "dft", "known_error": "On 20 ferromagnetic metals in our tests, given their measured structures and orders, it had the measured easy direction for 16 and the anisotropy constant within a factor of two for 10, but another order can reverse its sign. r²SCAN has no unique form for spins that can tilt. On 60 random magnets with small cells, in the DFT code but with smearing, older PAW data and coarser k-meshes, the spin–orbit part in its multicollinear form, which we trust less, differed from the projected form's by a median of 21%, and had the other sign for 6."}, "notes": ["The anisotropy field is 2K/M, the magnetic hardness is √(K/μ₀M²), and the bound on the energy product is for a coercivity as large as that field.", "The anisotropy is for 0 K, and includes the dipolar energy. We haven't tested the orbital moments against measurements.", "The remaining notes are on the crystal's structure and ground state.", "r²SCAN puts the magnetic metals Cr, Fe and Co too low in energy beside many of their compounds, so one that has been made can seem unstable, most of all where that element is among its competing phases.", "r²SCAN can give a metal moments that are too large, or that the real one lacks, and can choose the wrong order."], "values": {"anisotropy_constant_MJ_per_m3": 0.52, "anisotropy_energy_meV_per_magnetic_atom": 0.073, "easy_axis": "c", "direction_is_clear_of_the_k_point_error": true, "anisotropy_field_T": 1.4, "magnetic_hardness_parameter": 0.88, "bound_on_the_energy_product_kJ_per_m3": 165, "spin_magnetisation_T": 0.91, "orbital_moments_μB": {"spins along c": {"Zr": -0.018, "Mn": -0.003, "Fe": 0.044}, "spins along a": {"Zr": -0.02, "Mn": 0.005, "Fe": 0.042}}}, "structure": {"cell": {"a": 5.002, "c": 12.563}, "sites": [["Zr", "6c", 0, 0, 0.3756], ["Mn", "3a", 0, 0, 0], ["Fe", "9d", 0.5, 0, 0.5]], "relaxed_in": "r²SCAN", "starting_structure": "a calculated one from the Materials Project"}, "ground_state": {"method": "r²SCAN", "program": "dft", "energy_above_hull_meV_per_atom": 5, "magnetic_order": "ferrimagnetic"}, "notes_on_the_results": {"notes": ["Spin–orbit coupling is added to the collinear state by second variation. In r²SCAN the spin moments within atomic spheres are Zr −0.80, Mn 2.89, Fe 2.45 μB. The magnetic atoms are taken to be those of Mn and Fe.", "The easy axis is c. Spins at right angles to it, along a, cost 0.073 meV per magnetic atom more, so K = 0.52 MJ/m³, to within about 0.02 from the k-points and how they are summed.", "In meV per magnetic atom, the energy along a less that along c is made of +0.061 from spin–orbit coupling in second variation with smearing, +0.002 from removing the smearing and +0.010 from the dipolar fields between the atoms (without a sample's shape). Half the change in each element's spin–orbit energy is Zr +0.002, Mn −0.027, Fe +0.085. That splits what two elements cause together equally between them, and would add up to the first part if second order were exact.", "Orbital moments are means over a site's atoms, projected on orthogonalised (Löwdin) atomic orbitals, in second variation, and positive where parallel to the atom's spin.", "The dipolar part is summed over the spin density of the run without spin–orbit coupling. It leaves out each atom's field on itself, taking an atom to be all the points that lie nearest to it.", "In its projected form, r²SCAN sees the spin density only along the direction that is being tested, so a tilt of the spins away from that direction has no exchange field. Symmetry lets the spins cant when they lie along some of these directions. The projected form leaves out the energy of that canting, which can exceed the whole anisotropy, and reverse its sign.", "The finest k-mesh has 3,456 points. The directions' energies are summed on it by tetrahedra, which have no smearing but converge more slowly with the k-mesh. The density, the spin and orbital moments and the elements' shares have a Gaussian smearing of 0.1 eV. The PAW data and the cutoff, of 561 eV, are the defaults of the DFT code."]}, "run_times": {"this_property": ["r²SCAN single point (6 atoms, 432 k-points, spin-polarised): 15 s on 4 vCPUs (Intel Xeon).", "NumPy and SciPy, dipolar sum over the spin density: 3 s on 4 vCPUs (Intel Xeon).", "r²SCAN single point with force-theorem magnetic anisotropy, continued from the converged state (6 atoms, 432 k-points, 3,456-point k-mesh for the non-self-consistent bands, spin-polarised): 1.7 min on 4 vCPUs (Intel Xeon).", "Together these used 8.1 vCPU-minutes."]}}